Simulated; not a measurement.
{"formula": "RbYbHfF7", "space_group": "Cmcm", "property": "optical response and colour of a metal", "method": {"name": "r²SCAN", "program": "dft", "known_error": "In our tests on 21 metals, its reflectance near 633 nm missed the measured one by 4 percentage points in the median, but by 19 to 28 in copper, TiN and AuAl₂, and in an earlier test by 38 in VN."}, "notes": ["The spectrum is that of independent particles, without local fields or spin–orbit coupling. The free electrons' damping isn't calculated, but taken as 0.1 eV. The transitions between bands are smeared by 0.1 eV, and their lifetimes, which would smooth peaks and dips, are left out.", "A reflectance is a flat surface's at normal incidence, and the colour is that of its mirror reflection in daylight. They and ε are means over polarisations. The film is free-standing and has that mean ε, and the sunlight is AM1.5G. The sphere is far smaller than the wavelength, and a value for a range is a mean over photon energy.", "Correlation, which makes the electrons of a narrow f band heavier, is left out, so the real plasma energies are probably lower. r²SCAN misplaces the f levels of Yb, so the transitions from or to them are unreliable.", "The remaining notes are on the crystal's structure and ground state.", "r²SCAN binds trivalent Yb too weakly, by about 0.6 eV for each Yb atom beyond its usual error, and divalent YbCl₂ by 0.4, in our tests against measurement."], "caution": "Some of these results are doubtful; see the notes after them.", "structure": {"cell": {"a": 6.958, "b": 11.151, "c": 8.57}, "sites": [["Rb", "4a", 0, 0, 0], ["Yb", "4c", 0, 0.3131, 0.25], ["Hf", "4c", 0, 0.6995, 0.25], ["F", "4c", 0, 0.5166, 0.25], ["F", "8f", 0, 0.2892, 0.5152], ["F", "8g", 0.1734, 0.8536, 0.25], ["F", "8g", 0.2114, 0.1467, 0.25]], "relaxed_in": "r²SCAN", "starting_structure": "a guess, made by putting other elements into another crystal's structure, and relaxing or resizing it with learned potentials"}, "values": {"unscreened_plasma_energy_of_free_electrons_eV": null, "polarisation_of_plasmon_and_onset": "none, as they are those of the mean ε", "lowest_plasmon_eV": null, "interband_onset_eV": 0.64, "reflectance_percent": {"450 nm": 4, "550 nm": 5, "633 nm": 4, "650 nm": 4}, "permittivity_at_633_nm": {"ε1": 2.2, "ε2": 0.07}, "interband_ε2": {"0.5 eV": 0.39, "0.75 eV": 4.0, "1 eV": 2.0, "1.25 eV": 0.09, "1.5 eV": 0.08, "2 eV": 0.07, "3 eV": 0.18, "5 eV": 0.22}, "colour_CIELAB": {"L*": 25, "a*": -3, "b*": 1, "C*": 3}, "sunlight_absorbed_by_an_opaque_piece_percent": 92, "daylight_through_a_10_nm_film_percent": 98, "width_of_hyperbolic_range_eV": 0.17, "absorption_of_a_small_sphere_in_water_um2_per_um3": {"400 to 700 nm": 1.3, "700 to 1350 nm": 3.7}, "mean_interband_ε2_from_800_to_2500_nm": 1.5}, "ground_state": {"method": "r²SCAN", "program": "dft", "energy_above_hull_meV_per_atom": 2, "magnetic_order": "none"}, "notes_on_the_results": {"notes": ["In this method it is a semimetal, whose few free carriers depend on how the Fermi level is smeared. Their plasma energy comes out about 0.3 eV, which is too rough to count as a value, and the plasmon gets none either.", "Up to 8 eV, the mean ε₂ of the transitions between bands has local peaks of 5.6 at 0.8 eV, 0.52 at 3.6 eV and 0.27 at 6.0 eV. It first reaches 1 at 0.64 eV.", "Between 0.5 and 5 eV, a small sphere of it in water absorbs with its most prominent peak at 1.05 eV, where its cross-section for each volume is 21 μm² per μm³ and ε is −2.8 + 1.6i for the polarisation that absorbs most. The sphere's plasmon needs ε₁ near −3.5 and a small ε₂.", "From 1.02 eV to 1.19 eV the crystal is hyperbolic: ε₁ is negative for one polarisation and positive for another, and in both larger in size than ε₂. The loss matters least at 1.12 eV, where ε is 1.5 + 0.12i along a, 1.3 + 0.21i along b and −1.3 + 0.36i along c. Its lower end is set by the positive ε₁, and just beyond it ε is 0.73 + 0.81i along a. Its upper end is set by the negative ε₁, and just beyond it ε is −0.10 + 0.11i along c.", "The remaining notes are on the crystal's structure and ground state.", "r²SCAN puts ytterbium's filled 4f states too high, which often closes a gap. In that functional the crystal's electrons nearly fill whole bands, so the real one may well be a semiconductor.", "Spin–orbit coupling takes the ground state's density of states at the Fermi level from 0.10 to 0.36 per eV per atom."]}, "run_times": {"this_property": ["r²SCAN single point with independent-particle optics (20 atoms, 180 k-points, 228 bands, k·p interpolation between the k-points): 1.7 min on 16 vCPUs (Intel Xeon)."]}}